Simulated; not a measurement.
{"formula": "SrCaMn2O6", "space_group": "I-42m", "property": "orbital make-up of the electronic states", "method": {"name": "r²SCAN+U (U = 1.7 eV on Mn), with Löwdin's projections of the states", "program": "our DFT code", "known_error": "In our tests on eleven compounds of Cr to Ni, VASP's U, which acts on other orbitals than our DFT code's, gave the d states 1 to 9 points more of the valence edge, in one made the lowest empty state another band's, and moved the d states' centre up by up to 0.4 eV and the anion's p down by up to 0.6 in the five where those were compared, while another choice of orbitals often changes a share by 10 to 60% of itself."}, "notes": ["Our DFT code projects the states on free atoms' orbitals, made orthogonal by Löwdin's method, and our own script averages over energy, so counts and shares are approximate.", "A shell's centre is the mean energy of the middle 80% of its filled states, over all its element's atoms, and its marks are the means around their 10% and 90% points. Its count includes its share of the bonds, so a formally empty shell has one too.", "What a shell has below the lowest energy that is counted, as in the 2s bands of N, O and F, is left out, so its count can be short.", "Energies are from the valence-band top, and states are counted down to −12 eV. A shell may have gaps between its marks, so its centre is a mean and needn't be a level. Weight in a distant band can pull a mark far out, and the centre too.", "The U lowers the filled states of the shell that it acts on and raises the empty ones, so these figures depend on its size.", "The shares of the highest filled and the lowest empty state are means over any states that are degenerate with them. Those within 0.3 eV can differ, since a flatter band nearby can outweigh that state.", "The rest of the states lies in shells that aren't named, such as most elements' outer s, or in no orbital, as between the atoms. Most metals' empty p shells aren't projected on, so their neighbours' counts and shares take in part of that weight.", "The empty d shells of Sr and Ca are projected on for the shares, and not for the counts.", "The d shells of Sr and Ca are wide enough to take in part of the neighbours' states, so their weight in the filled states can be too high.", "The remaining notes are on the crystal's structure and ground state.", "In our tests on oxides, the gap in r²SCAN with a U missed measured ones by 0.5 eV on average, and was about as often too wide as too narrow.", "r²SCAN+U can choose the wrong magnetic order, or give one to a crystal that really has none."], "caution": "The crystal's structure or ground state is in some doubt; see the notes after the results.", "structure": {"cell": {"a": 5.289, "c": 7.616}, "sites": [["Sr", "2a", 0, 0, 0], ["Ca", "2b", 0, 0, 0.5], ["Mn", "4d", 0, 0.5, 0.25], ["O", "4c", 0, 0.5, 0], ["O", "8i", 0.2106, 0.2106, 0.2585]], "relaxed_in": "r²SCAN+U (U = 1.7 eV on Mn)", "starting_structure": "a calculated one from the Materials Project"}, "values": {"filled_shells": {"Mn 3d": {"electrons_per_atom": 4.8, "centre_eV": -4.21, "lower_mark_eV": -5.6, "upper_mark_eV": -1.2}, "O 2p": {"electrons_per_atom": 5.1, "centre_eV": -2.44, "lower_mark_eV": -5.3, "upper_mark_eV": -0.5}}, "shares_within_0.3_eV_of_the_valence_band_top_percent": {"O 2p": 96, "Ca 3d": 1, "Sr 4d": 1, "Mn 3d": 1, "the rest": 1}, "shares_within_0.3_eV_of_the_conduction_band_bottom_percent": {"Mn 3d": 77, "O 2p": 14, "the rest": 9}, "shares_of_the_highest_filled_state_percent": {"O 2p": 97, "Ca 3d": 1, "Mn 3d": 1, "Sr 4d": 1, "the rest": 1}, "shares_of_the_lowest_empty_state_percent": {"Mn 3d": 84, "O 2p": 6, "Sr 4d": 1, "Ca 3d": 1, "the rest": 8}}, "ground_state": {"method": "r²SCAN+U", "program": "our DFT code", "energy_above_hull_meV_per_atom": 44, "magnetic_order": "antiferromagnetic"}, "notes_on_the_results": {"notes": ["The remaining notes are on the crystal's structure and ground state.", "In rougher runs, whose k-points may differ, another magnetic order has nearly the lowest one's energy, and a gap in r²SCAN+U that is about 0.3 eV narrower."]}, "run_times": {"this_property": ["Our DFT code, r²SCAN+U single point with density of states, 2 runs (10 atoms, 7×7×7 k-mesh, 15×15×15 k-mesh for the density of states, spin-polarised): 64 to 92 s each on 16 vCPUs (AMD EPYC).", "Of these, the runs added for the analysis of the shells (methods run: r²SCAN+U) used 17 vCPU-minutes.", "Of these, the runs added for the analysis of the band edges (methods run: r²SCAN+U) used 25 vCPU-minutes.", "A calculation may also rest on runs that weren't added for it."]}}